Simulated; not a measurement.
{"formula": "K4ZnAs2", "space_group": "R-3m", "property": "point defect", "of": {"defect": "O on As's site"}, "method": {"name": "r²SCAN+rVV10 supercell at one k-point, searched from several starting structures in PBEsol, corrected for its size, and set against HSE06's band edges", "program": "VASP 6.6.1, with our DFT code for the band edges and the permittivity, and pydefect 0.10.1 for the correction"}, "notes": ["Charges from +1 to −1 were calculated, in a supercell of 56 atoms whose images lie 11.4 Å apart. There, at one mean-value k-point, away from Γ, VASP relaxed ten defect structures with PBEsol, and then, with r²SCAN+rVV10, the best at each charge that the defect held. A relaxation stops, often at its first step in the second functional, once it is predicted to gain under 4 meV more in the first or 8 meV in the second, and that gain is counted. One that runs out of steps may have up to 50 meV left. The size correction (after Kumagai and Oba) uses a static permittivity of 6.4 to 10.3 by axis.", "Only the nearest neighbours are listed, so longer bonds may be left out.", "The remaining notes are on the crystal's structure and ground state.", "The gap in r²SCAN+rVV10 is typically 20 to 30% too narrow, by our tests."], "caution": "Some of these results are doubtful; see the notes after them.", "structure": {"cell": {"a": 5.69, "c": 26.706}, "sites": [["K", "6c", 0, 0, 0.2085], ["K", "6c", 0, 0, 0.3829], ["Zn", "3a", 0, 0, 0], ["As", "6c", 0, 0, 0.0854]], "relaxed_in": "r²SCAN+rVV10", "starting_structure": "a measured one from the Crystallography Open Database"}, "values": {"host_band_gap_eV": 1.43, "stable_charges": [1, 0], "further_charges_may_be_stable": true, "transition_levels": [{"charges": "+1/0", "above_valence_band_eV": null, "below_conduction_band_eV": null}], "formation_energy_with_fermi_level_at_valence_band_top_eV": {"+1": -0.25, "0": null, "-1": 2.98}, "formation_energy_with_fermi_level_in_mid_gap_eV": 0.47, "growth_for_these_energies": {"favours_the_defect": "most", "chemical_potentials_from_elements_at_0_K_eV": {"O": -3.79, "As": -1.95}, "in_equilibrium_with": ["elemental K", "solid KZn₁₃ from the Materials Project", "solid K₆ZnO₄ (structure by analogy)"]}}, "ground_state": {"method": "r²SCAN+rVV10", "program": "our DFT code", "energy_above_hull_meV_per_atom": 0, "magnetic_order": "none"}, "notes_on_the_results": {"notes": ["Aligned by the mean electrostatic potential, HSE06's valence-band top lies 0.21 eV below r²SCAN+rVV10's, and its conduction-band bottom 0.13 eV above r²SCAN+rVV10's, whose gap is 1.09 eV with the supercell's settings. Unless it is said below, a deep level stays put while those edges move, so its depth changes by that edge's shift.", "The level (+1/0) isn't settled: at a charge of 0, the search for a trapped electron found only one that has at most a quarter of its orbital on any one atom, and whose depth this method can't give. Such a carrier can still be a small polaron that one atom shares with its neighbours. By r²SCAN or r²SCAN+rVV10, with the self-interaction taken out, most that we examined had over two thirds of their orbital on seven atoms. It isn't known whether the defect can turn negative.", "At a charge of +1, it has 1 Zn at 1.79 Å, where As had 1 Zn at 2.28 Å, and lies 0.9 Å off the site, and one As atom has moved 1.2 Å towards the defect's site.", "At a charge of −1 it or the atoms near it can rearrange, but the best such structure that was found misses being stable by 0.43 eV where it comes nearest: it has 1 Zn at 1.88 Å and 4 K at 2.59 to 2.66 Å, where As had 1 Zn at 2.28 Å, and lies 1.2 Å off the site, and one Zn atom has moved 1.5 Å towards the defect's site.", "These further numbers aren't settled. A state at a charge of 0 isn't counted, since a carrier might trap itself more deeply. If it is counted, then by r²SCAN+rVV10's own states, at +1, 0 and −1, (+1/0) lies 0.08 eV below the conduction-band bottom. At a charge of 0 the search for a trapped electron found one that is bound by 0.47 eV, but only 22% of it lies on its leading atom. The distortion that traps the electron costs 0.69 eV, so that its light would peak at 0.27 eV.", "These numbers aren't settled, and are only for information. With the Fermi level at the valence-band top, the formation energy came out at 1.12 eV or less at a charge of 0. A bound isn't a run's energy, but that of the next charge with a weakly bound carrier added.", "O₂ is taken as no richer than at 1000 K and 1 bar, and all else is at 0 K. With the Fermi level less than 0.25 eV above the valence-band top its energy is below zero, so it would form until it had pushed the Fermi level back."], "on_the_method": {"known_error": "Twenty donors' levels were 0.15 eV from measured ones on average, but the seven deeper than 0.1 eV were 0.4 off and the worst 1.4; formation energies were 0.5 eV off for Schottky and Frenkel pairs, nearly all in halides, and a like calculation of neutral oxygen vacancies was 0.8 eV off."}}, "run_times": {"this_property": ["Our DFT code, r²SCAN single point, 2 runs (7 atoms): 5 s (32 k-points) and 8 s (196 k-points) on 4 vCPUs (AMD EPYC).", "Our DFT code, r²SCAN single point with band energies, 3 runs (7 atoms, 32 k-points): from 6 s (bands at 12 k-points) to 10 s (bands at 47 k-points) on 4 vCPUs (AMD EPYC), summing to 23 s.", "Our DFT code, HSE06 single point (7 atoms, 64 k-points): 46 s on 16 vCPUs (AMD EPYC).", "Our DFT code, r²SCAN single point with band energies (7 atoms, 108 k-points, bands at 4 k-points): 6 s on 4 vCPUs (AMD EPYC).", "Our DFT code, r²SCAN DFPT Γ-point phonons, permittivity and Born charges with their ground state (7 atoms, 108 k-points, further k-points of its own for the field's response): 30 s on 16 vCPUs (AMD EPYC).", "pydefect, finite-size charge corrections, 15 runs: 2 to 4 s each on 4 vCPUs, summing to 43 s.", "Its runs, timed or not, include those on the perfect crystal, and any on an element, but not those behind its hull of competing phases."]}}